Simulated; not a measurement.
{"material": "amorphous SiO₂/largely crystalline HfO₂ with an oxide layer of 50% Be and 50% Ra", "family": "dipole layers between amorphous silica and largely crystalline hafnia", "design": {"dopant": "Ra", "codopant": "Be", "share": 50}, "added_cations_1e14_per_cm2": {"Be": 3.63, "Ra": 3.63}, "method": "Learned potentials made this structure. NEP89 quenched the two films, and PET-MAD relaxed them, and then, with every mass set to 25 u, melted the middle of the stack at 5000 K, held it at 3200 K for 4.5 ps, cooled it to 1400 K in 9 ps and then to 100 K, and relaxed it. r²SCAN at 500 eV (PAW, Γ point, dipole correction) then relaxed it for up to 12 steps, towards 0.12 eV/Å. Atoms tagged 0 stayed where the potentials put them, and those tagged 2 moved as one body. The undoped stacks' and crystalline oxides' values were calculated beforehand in the DFT code, with the same PAW files. A threshold shift is the vacuum step of a blank, which is the same stack with a layer of HfO₂, less this stack's.", "check_against_measurements": "This method missed its check: for six elements, differences between mean shifts were 0.32 V off, where 0.25 was allowed and predicting no change gives 0.44. That supports a large change's direction, and not its size. The other quantities are unchecked. No measured shift was compared for Be. No measured shift was compared for Ra.", "limits": "There is no silicon channel, gate metal or fixed charge, and the layer was put at the interface by hand. The potentials have no explicit long-range electrostatics. PET-MAD's energies favour large dipoles more than r²SCAN's do, so it probably exaggerates differences between layers. The slab's free faces can set its gap. The melt's height is fixed by an assumed volume for each oxide, which the added thickness mostly repeats.", "note": "This is one small glass. Its step scatters from glass to glass by 0.6 to 1.2 V, depending on the layer, so only the mean of many is a prediction. A state's shares are as the DFT code divides it among the atoms, and another division would give other shares.", "zero_of_the_shifts": "The blank only adds HfO₂ to HfO₂, which should shift nothing, yet its vacuum step lies 0.26 ± 0.05 V from that of the stack with no layer, for an unknown cause. So the zero of these shifts is unsure by about that much, and those from the blank were mostly more negative than the measured ones.", "threshold_shift_of_all_cells_V": {"mean": -0.628, "standard_error": 0.077, "cells": 128, "mean_from_the_stack_with_no_layer": -0.363}, "r2SCAN": {"vacuum_step_hafnia_less_silica_eV": -0.886, "slab_gap_eV": 4.141, "highest_filled_state_shares": {"O": 0.92, "Si": 0.01, "Hf": 0.01, "Be": 0.05, "Ra": 0.02}, "lowest_empty_state_shares": {"O": 0.59, "Si": 0.04, "Hf": 0.15, "Be": 0.02, "Ra": 0.2}, "threshold_shift_V": -0.736, "largest_force_left_eV_per_angstrom": 0.093, "dopants": {"Be": {"effective_coordination_number": 3.32, "oxygen_bond_angstrom": 1.589, "share_of_its_oxygens_on_Si": 0.55, "share_of_its_oxygens_on_Hf": 0.36}, "Ra": {"effective_coordination_number": 5.27, "oxygen_bond_angstrom": 2.777, "share_of_its_oxygens_on_Si": 0.33, "share_of_its_oxygens_on_Hf": 0.61}}, "Si_O_Si_bridges": 45, "oxygens_on_one_Si": 6, "O_O_bonds": 0}, "structure_from_the_learned_potentials": {"cell_angstrom": [10.5, 10.5, 28.0], "elements": "O Si O Si O O O Si Si Si Si O O O O O O O Si O O O O O O O O Si Si O O O Si Si Si Si O O O O O Si O Si Si O O Si O O O Si Si Si O O Si O O O O O O O O O O Si Si O O Si O O O O Hf O Hf O Hf O O O O O O O Hf O O O O Hf O Hf Hf Hf Hf Hf O O O O O O O O Hf Hf O O O O O O O O Hf Hf O O Hf O Hf O O Hf O Hf O Hf O O Hf O Hf O Hf Hf O Hf O O O Be O Be O O Be Ra Ra Be O O O O Ra Ra", "tags": "1110001101110111100011001101110100101100111100011110000000010000010000011221121111111212211212212211222212111121112221121222222221121121221211221111111111111111", "positions_angstrom": [[7.865, 4.735, 17.164], [3.486, 2.623, 11.783], [6.273, 2.886, 9.268], [8.991, 2.382, 6.124], [5.299, 9.043, 7.023], [9.316, 6.219, 5.038], [4.657, 2.218, 12.778], [8.616, 2.092, 11.441], [4.609, 7.704, 7.606], [2.031, 5.011, 10.868], [2.085, 8.705, 12.424], [1.626, 0.464, 10.267], [9.418, 9.768, 7.385], [10.045, 1.364, 11.906], [7.057, 5.424, 9.522], [2.489, 6.488, 10.448], [4.467, 4.963, 9.341], [3.86, 3.095, 7.911], [1.38, 1.75, 6.483], [6.755, 5.609, 5.03], [3.208, 4.301, 11.794], [4.552, 7.761, 9.225], [10.026, 8.776, 5.037], [5.055, 3.831, 5.771], [5.756, 4.208, 11.536], [8.352, 1.465, 9.956], [8.08, 2.36, 7.478], [3.839, 7.392, 10.618], [9.637, 5.088, 11.004], [9.063, 6.515, 11.565], [10.437, 7.407, 7.236], [3.227, 8.779, 11.263], [5.292, 5.45, 5.704], [2.692, 6.386, 6.055], [2.752, 1.078, 9.211], [8.342, 5.941, 8.664], [4.78, 6.669, 11.702], [9.676, 5.376, 9.405], [0.071, 2.704, 6.396], [8.96, 0.892, 5.419], [1.937, 4.174, 9.488], [1.09, 0.938, 11.717], [0.632, 4.928, 11.619], [9.751, 8.031, 11.389], [9.948, 10.167, 5.887], [8.339, 5.241, 7.223], [8.464, 3.611, 5.205], [7.313, 1.731, 8.741], [8.835, 8.926, 12.346], [0.748, 7.866, 12.075], [1.442, 10.204, 12.751], [4.161, 2.634, 6.389], [5.199, 0.071, 7.538], [8.218, 5.172, 5.604], [0.951, 0.298, 5.885], [2.693, 2.35, 5.717], [10.4, 7.28, 5.605], [2.547, 5.174, 7.148], [3.906, 0.121, 8.516], [10.082, 8.52, 9.821], [8.208, 7.57, 8.504], [5.4, 6.366, 7.071], [3.919, 6.022, 5.021], [6.625, 0.3, 8.246], [1.715, 1.569, 8.046], [3.57, 2.067, 10.259], [4.995, 1.237, 6.412], [9.597, 8.398, 8.235], [3.162, 4.442, 8.476], [3.12, 7.67, 6.949], [1.366, 6.71, 5.203], [5.911, 4.346, 9.908], [5.02, 4.68, 16.902], [1.854, 9.758, 22.975], [1.855, 6.26, 22.979], [0.069, 4.447, 17.296], [4.278, 4.332, 18.858], [1.852, 2.758, 22.976], [6.534, 9.636, 17.222], [8.02, 6.316, 19.063], [4.145, 1.036, 18.796], [2.95, 2.762, 18.959], [5.163, 8.113, 17.128], [5.186, 6.246, 19.156], [2.606, 4.943, 17.763], [4.259, 4.511, 20.966], [5.43, 2.745, 19.28], [9.509, 4.516, 20.965], [3.005, 8.009, 22.551], [5.508, 9.739, 19.265], [8.167, 10.029, 18.443], [9.512, 8.008, 20.966], [6.545, 6.276, 15.221], [3.001, 1.009, 22.548], [6.78, 1.011, 21.162], [1.07, 6.294, 17.504], [0.419, 9.758, 21.446], [5.67, 6.26, 21.45], [4.18, 8.142, 18.896], [9.096, 8.039, 18.796], [9.506, 1.015, 20.963], [1.534, 4.511, 21.161], [9.545, 9.762, 22.914], [9.543, 2.763, 22.915], [0.05, 1.092, 17.224], [9.547, 6.26, 22.921], [8.238, 2.662, 18.702], [4.455, 5.214, 13.961], [1.498, 9.672, 17.794], [9.103, 4.518, 18.78], [6.784, 4.512, 21.16], [2.446, 3.22, 15.72], [10.429, 8.042, 17.263], [2.848, 8.212, 13.732], [4.255, 1.01, 20.965], [7.106, 6.26, 22.978], [4.296, 9.761, 22.923], [0.25, 2.759, 19.319], [6.64, 6.263, 17.266], [8.251, 1.011, 22.547], [0.112, 9.734, 19.317], [4.296, 6.258, 22.919], [8.255, 8.009, 22.55], [1.539, 8.01, 21.16], [3.002, 4.508, 22.55], [7.103, 2.762, 22.977], [6.786, 8.009, 21.161], [5.666, 2.761, 21.449], [7.105, 9.759, 22.976], [9.393, 1.1, 18.898], [5.271, 0.807, 17.11], [5.667, 9.759, 21.45], [7.122, 10.057, 15.382], [7.774, 7.936, 17.156], [0.416, 2.761, 21.446], [6.551, 3.741, 14.062], [8.253, 4.511, 22.549], [1.53, 1.01, 21.159], [1.446, 2.788, 17.603], [0.418, 6.261, 21.45], [2.544, 0.958, 17.352], [3.395, 4.924, 15.665], [4.261, 8.016, 20.968], [4.293, 2.76, 22.918], [2.034, 2.107, 12.348], [5.984, 5.059, 14.465], [0.087, 6.281, 19.278], [4.629, 5.18, 12.317], [1.796, 9.265, 15.815], [2.075, 6.484, 15.618], [2.268, 7.969, 15.126], [9.674, 9.661, 14.797], [3.471, 0.806, 14.892], [6.217, 2.93, 12.75], [2.388, 7.712, 18.131], [8.869, 3.721, 11.342], [2.999, 9.844, 19.151], [7.407, 1.853, 12.442], [7.233, 2.523, 16.07], [6.42, 8.122, 13.345]]}, "structure_after_r2SCAN": {"cell_angstrom": [10.5, 10.5, 28.0], "elements": "O Si O Si O O O Si Si Si Si O O O O O O O Si O O O O O O O O Si Si O O O Si Si Si Si O O O O O Si O Si Si O O Si O O O Si Si Si O O Si O O O O O O O O O O Si Si O O Si O O O O Hf O Hf O Hf O O O O O O O Hf O O O O Hf O Hf Hf Hf Hf Hf O O O O O O O O Hf Hf O O O O O O O O Hf Hf O O Hf O Hf O O Hf O Hf O Hf O O Hf O Hf O Hf Hf O Hf O O O Be O Be O O Be Ra Ra Be O O O O Ra Ra", "tags": "1110001101110111100011001101110100101100111100011110000000010000010000011221121111111212211212212211222212111121112221121222222221121121221211221111111111111111", "positions_angstrom": [[8.04, 4.782, 16.914], [3.498, 2.662, 11.751], [6.274, 2.892, 9.234], [8.991, 2.382, 6.124], [5.299, 9.043, 7.023], [9.316, 6.219, 5.038], [4.693, 2.26, 12.704], [8.633, 2.118, 11.409], [4.609, 7.704, 7.606], [2.031, 5.021, 10.842], [2.107, 8.764, 12.369], [1.62, 0.499, 10.263], [9.418, 9.768, 7.385], [10.064, 1.429, 11.888], [7.053, 5.437, 9.498], [2.462, 6.49, 10.365], [4.475, 4.973, 9.299], [3.86, 3.095, 7.911], [1.38, 1.75, 6.483], [6.755, 5.609, 5.03], [3.225, 4.336, 11.754], [4.556, 7.777, 9.201], [10.026, 8.776, 5.037], [5.055, 3.831, 5.771], [5.765, 4.242, 11.48], [8.372, 1.471, 9.93], [8.08, 2.36, 7.478], [3.794, 7.416, 10.569], [9.649, 5.112, 10.992], [9.096, 6.542, 11.544], [10.437, 7.407, 7.236], [3.16, 8.824, 11.124], [5.292, 5.45, 5.704], [2.692, 6.386, 6.055], [2.754, 1.083, 9.214], [8.342, 5.941, 8.664], [4.758, 6.707, 11.618], [9.686, 5.393, 9.388], [0.071, 2.704, 6.396], [8.96, 0.892, 5.419], [1.936, 4.155, 9.476], [1.098, 0.98, 11.72], [0.643, 4.936, 11.606], [9.789, 8.053, 11.367], [9.948, 10.167, 5.887], [8.339, 5.241, 7.223], [8.464, 3.611, 5.205], [7.316, 1.73, 8.74], [8.86, 8.995, 12.237], [0.772, 7.884, 12.095], [1.451, 10.239, 12.734], [4.161, 2.634, 6.389], [5.199, 0.071, 7.538], [8.218, 5.172, 5.604], [0.951, 0.298, 5.885], [2.693, 2.35, 5.717], [10.4, 7.28, 5.605], [2.547, 5.174, 7.148], [3.906, 0.121, 8.516], [10.134, 8.505, 9.789], [8.208, 7.57, 8.504], [5.4, 6.366, 7.071], [3.919, 6.022, 5.021], [6.625, 0.3, 8.246], [1.715, 1.569, 8.046], [3.584, 2.081, 10.234], [4.995, 1.237, 6.412], [9.597, 8.398, 8.235], [3.162, 4.442, 8.476], [3.12, 7.67, 6.949], [1.366, 6.71, 5.203], [5.912, 4.354, 9.869], [5.173, 4.787, 16.712], [1.984, 9.811, 22.773], [1.985, 6.313, 22.778], [0.234, 4.494, 17.099], [4.445, 4.394, 18.658], [1.982, 2.811, 22.774], [6.658, 9.688, 17.062], [8.169, 6.355, 18.846], [4.29, 1.104, 18.59], [3.108, 2.83, 18.728], [5.297, 8.161, 16.932], [5.341, 6.302, 18.993], [2.767, 5.028, 17.603], [4.389, 4.564, 20.764], [5.569, 2.806, 19.108], [9.639, 4.569, 20.763], [3.135, 8.062, 22.349], [5.653, 9.775, 19.08], [8.308, 10.084, 18.264], [9.642, 8.061, 20.764], [6.712, 6.389, 14.999], [3.132, 1.062, 22.346], [6.91, 1.064, 20.96], [1.22, 6.339, 17.333], [0.549, 9.811, 21.244], [5.8, 6.313, 21.248], [4.327, 8.177, 18.701], [9.233, 8.082, 18.598], [9.636, 1.068, 20.761], [1.664, 4.564, 20.959], [9.675, 9.815, 22.712], [9.673, 2.816, 22.714], [0.156, 1.149, 16.993], [9.677, 6.313, 22.72], [8.385, 2.71, 18.48], [4.571, 5.3, 13.847], [1.654, 9.716, 17.614], [9.238, 4.56, 18.545], [6.914, 4.565, 20.958], [2.587, 3.265, 15.559], [10.568, 8.068, 17.074], [3.012, 8.293, 13.596], [4.385, 1.063, 20.764], [7.236, 6.313, 22.777], [4.426, 9.814, 22.722], [0.404, 2.785, 19.122], [6.812, 6.296, 17.016], [8.381, 1.064, 22.346], [0.253, 9.79, 19.122], [4.426, 6.311, 22.717], [8.385, 8.062, 22.348], [1.669, 8.063, 20.958], [3.132, 4.561, 22.348], [7.233, 2.815, 22.775], [6.916, 8.062, 20.96], [5.796, 2.814, 21.248], [7.235, 9.812, 22.774], [9.532, 1.154, 18.693], [5.439, 0.885, 16.948], [5.797, 9.812, 21.249], [7.177, 10.104, 15.212], [7.929, 8.004, 16.961], [0.546, 2.814, 21.245], [6.617, 3.8, 13.959], [8.383, 4.564, 22.347], [1.66, 1.062, 20.957], [1.588, 2.809, 17.39], [0.548, 6.314, 21.248], [2.673, 0.997, 17.181], [3.519, 4.97, 15.521], [4.391, 8.069, 20.767], [4.423, 2.813, 22.716], [2.056, 2.146, 12.324], [6.107, 5.141, 14.336], [0.224, 6.332, 19.092], [4.67, 5.245, 12.245], [1.968, 9.282, 15.67], [2.206, 6.533, 15.444], [2.438, 8.005, 14.986], [9.739, 9.454, 14.787], [3.673, 0.787, 14.77], [6.233, 3.004, 12.675], [2.522, 7.753, 17.982], [8.877, 3.746, 11.294], [3.163, 9.889, 18.949], [7.398, 1.913, 12.373], [7.609, 2.456, 15.762], [6.387, 8.294, 13.193]]}, "run_times": ["melt and quench of 2 cells with the learned potential PET-MAD, 64 runs (160 atoms): 2,158 to 6,108 s each on 4 vCPUs (AMD EPYC, Intel Xeon).", "r²SCAN relaxation, 128 runs (160 atoms): 242 to 1,417 s each on 16 vCPUs (AMD EPYC, Intel Xeon).", "HSE06 single point, 4 runs (160 atoms): 644 to 973 s each on 16 vCPUs (AMD EPYC, Intel Xeon)."]}